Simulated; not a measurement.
{"formula": "YZn2", "space_group": "Imma", "property": "orbital make-up of the electronic states", "method": {"name": "r²SCAN, with Löwdin's projections of the states", "program": "our DFT code", "known_error": "In our tests on 61 crystals, our DFT code and VASP agreed within 0.05 eV on a centre and 1 point on a share nine times in ten, but another choice of orbitals often changes a share by 10 to 60% of itself, and typically moves a centre by 0.1 eV, or by 0.3 for an early metal's d and 0.7 for a metal's p."}, "notes": ["Our DFT code projects the states on free atoms' orbitals, made orthogonal by Löwdin's method, and our own script averages over energy, so counts and shares are approximate.", "A shell's centre is the mean energy of the middle 80% of its filled states, over all its element's atoms, and its marks are the means around their 10% and 90% points. Its count includes its share of the bonds, so a formally empty shell has one too.", "In our tests against measurement (in arXiv:1505.05245 and arXiv:2007.11150), r²SCAN put the d states of Zn and Cd 1.6 to 3.2 eV too high.", "Energies are from the Fermi level, and states are counted down to −17 eV. A shell may have gaps between its marks, so its centre is a mean and needn't be a level. Weight in a distant band can pull a mark far out, and the centre too.", "Densities of states are of both spins, and are converged to about 5%, except beside narrow peaks and in dips. Those at the Fermi level are averaged over about 0.1 eV, so beside a steep edge they take in its tail.", "The rest of the states lies in shells that aren't named, such as most elements' outer s, or in no orbital, as between the atoms. Most metals' empty p shells aren't projected on, so their neighbours' counts and shares take in part of that weight.", "The d shell of Y is wide enough to take in part of the neighbours' states, so its weight in the filled states and at the Fermi level can be too high."], "structure": {"cell": {"a": 4.426, "b": 7.1, "c": 7.53}, "sites": [["Y", "4e", 0, 0.25, 0.0285], ["Zn", "8h", 0, 0.0427, 0.666]], "relaxed_in": "r²SCAN", "starting_structure": "a calculated one from the Open Quantum Materials Database"}, "values": {"filled_shells": {"Y 4d": {"electrons_per_atom": 2.6, "centre_eV": -1.87, "lower_mark_eV": -5.6, "upper_mark_eV": -0.2}, "Zn 3d": {"electrons_per_atom": 9.9, "centre_eV": -7.22, "lower_mark_eV": -7.6, "upper_mark_eV": -6.8}}, "states_at_the_fermi_level_per_eV_per_atom": 0.52, "mean_states_per_eV_per_atom_in_ranges_from_the_fermi_level": {"−1.5 to 0 eV": 0.61, "−0.3 to 0 eV": 0.65, "0 to 0.3 eV": 0.5, "0 to 1.5 eV": 0.49}, "shares_at_the_fermi_level_percent": {"Y 4d": 66, "Zn 3d": 1, "the rest": 32}, "states_at_the_fermi_level_per_eV_per_atom_of_its_element": {"Y 4d": 1.04, "Zn 3d": 0.011}}, "ground_state": {"method": "r²SCAN", "program": "our DFT code", "energy_above_hull_meV_per_atom": 0, "magnetic_order": "none"}, "notes_on_the_results": {"notes": ["Within 1.5 eV of the Fermi level the density of states, per eV and atom and averaged over about 0.1 eV, is highest (0.83) at −0.60 eV. It stays above half of that from −1.38 to +1.03 eV. Within 1.5 eV of the Fermi level it is lowest (0.30) at +1.30 eV."]}, "run_times": {"this_property": ["Our DFT code, r²SCAN single point with density of states (6 atoms, 9×9×9 k-mesh, 17×17×17 k-mesh for the density of states): 25 s on 16 vCPUs (AMD EPYC)."]}}